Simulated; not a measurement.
{"formula": "TaNiIr", "space_group": "C2/m", "property": "Mössbauer parameters", "of": {"nucleus": "193Ir"}, "method": {"name": "r²SCAN", "program": "dft", "known_error": "These runs use's own PAW data, which differ from the ground state's."}, "notes": ["Spin–orbit coupling is left out, which can move the gradients at and beside Ta and Ir. In our tests it moved some heavy elements' by next to nothing, and Bi's in Bi₂Se₃ by over half."], "values": {"sites": {"Ir": {"isomer_shift_mm_per_s": 1.38, "quadrupole_splitting_mm_per_s": 0.86, "Vzz_1e21_V_per_m2": 5.25, "asymmetry": 0.64, "Vzz_axis": "along b"}}}, "structure": {"cell": {"a": 8.457, "b": 3.918, "c": 5.351, "beta": 104.81}, "sites": [["Ta", "4i", 0.3547, 0, 0.1937], ["Ni", "2a", 0, 0, 0], ["Ni", "2c", 0, 0, 0.5], ["Ir", "4i", 0.3255, 0, 0.6888]], "relaxed_in": "r²SCAN", "starting_structure": "a calculated one from the Alexandria database"}, "ground_state": {"method": "r²SCAN", "program": "dft", "energy_above_hull_meV_per_atom": 41, "magnetic_order": "none"}, "notes_on_the_results": {"notes": ["The parameters are for atoms at rest. Velocities are for the γ ray of 73 keV. The splitting has the sign of eQVzz, for the ground level's tabulated quadrupole moment Q of +751 mb (Stone, IAEA, INDC(NDS)-0833, 2021).", "By Löwdin's projections in the DFT code, Ir's d orbitals hold 7.94 electrons, and dxy + dx²−y² − (dxz + dyz)/2 − dz² is −0.01, with z along the axis of Vzz. These counts move charge from anions to cations, so they compare only between sites with like neighbours, and to about 0.03 electron. A positive imbalance makes Vzz more positive, but uneven p orbitals, which aren't counted, often outweigh it.", "The isomer shift is against Ir metal, from the density at the nucleus by a straight line that is fitted to the measured shifts of 7 sites. So few sites make the known error itself unsure, and five of them are complex ions, which we calculated in salts of our own choice."]}, "run_times": {"this_property": ["r²SCAN single point with electric field gradients (6 atoms, 4,500 k-points): 62 s on 16 vCPUs (Intel Xeon).", "r²SCAN single point with electric field gradients on a coarser k-mesh as a check (6 atoms, 2,160 k-points): 2.5 min on 4 vCPUs (Intel Xeon).", "r²SCAN single point (6 atoms, 972 k-points): 93 s on 4 vCPUs (Intel Xeon).", "Together these used 33 vCPU-minutes."]}}